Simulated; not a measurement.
{"formula": "DyMn2Ge2", "space_group": "I4/mmm", "property": "altermagnetism and spin splitting", "method": {"name": "r²SCAN", "program": "our DFT code", "known_error": "Its classing of a given order agreed with a second analysis for all 137 antiferromagnets in our tests, so it is as sure as the calculated order and structure."}, "notes": ["In the calculated order, spins are opposed in all of the Mn–Mn pairs at 2.88 Å and in none at 4.07 Å. The real crystal's pattern can be another.", "The class leaves out the moments of the 4f electrons that are held in the core, and so holds only while those have no order of their own.", "The remaining notes are on the crystal's structure and ground state.", "Dy is calculated as trivalent, with its 4f electrons held in the core, so their moment and levels are left out. Its PAW file is pslibrary's, regenerated with an added f projector that was set by agreement with VASP.", "r²SCAN can give a metal moments that are too large, or that the real one lacks, and can choose the wrong order.", "r²SCAN's large moments on Mn made several metals' volumes over 5% too large in our tests."], "caution": "The crystal's structure or ground state is in some doubt; see the notes after the results.", "values": {"is_altermagnet_without_4f_moments": false, "largest_spin_moment_within_a_sphere_without_4f_moments_μB": 3.51}, "structure": {"cell": {"a": 4.068, "c": 10.863}, "sites": [["Dy", "2a", 0, 0, 0], ["Mn", "4d", 0, 0.5, 0.25], ["Ge", "4e", 0, 0, 0.3846]], "relaxed_in": "r²SCAN", "starting_structure": "a calculated one from the Materials Project"}, "ground_state": {"method": "r²SCAN", "program": "our DFT code", "energy_above_hull_meV_per_atom": 0, "magnetic_order_without_4f_moments": "antiferromagnetic"}, "notes_on_the_results": {"notes": ["It isn't an altermagnet, since a translation takes one spin's atoms to the other's, which makes the two spins' bands the same at every k-point. None of the orders that were searched is one.", "The remaining notes are on the crystal's structure and ground state.", "In its magnetic order, a distortion shifts atoms by up to 0.03 Å, which is averaged out in the structure that is given."]}}